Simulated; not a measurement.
{"formula": "Cs2PaUS6", "space_group": "Fm-3m", "property": "relaxed structure and formation energy", "method": {"name": "r²SCAN+rVV10", "program": "dft", "known_error": "On compounds of Pa to Cm in our tests, with or without rVV10, it missed over 50 measured formation enthalpies by 0.07 to 0.08 eV per atom and 147 volumes by 2.2% on average. Its competing phases and elements may have used any of our builds. Put on one zero, their energies agreed within 0.13 meV per atom in nine of ten, but about one magnetic run in fifty ended in another state."}, "notes": ["A learned potential took the relaxation's first steps, and DFT finished it. No distortion of lower symmetry was looked for, except any that an order of spins or orbitals brings, so the crystal may be unstable against one.", "The values with spin–orbit coupling rest on a further run, with no atom moved and the spins started along c. All the others leave it out. With Pa to Cm we haven't tested the coupling's effect on the formation energy against measurement, and it can differ much between functionals and between programs.", "The hull is built from a list of measured and predicted phases of these elements, in the same method. Most of those were relaxed by a learned potential and then loosely by DFT, which in a few left the potential's cell as it was.", "In our tests the cohesive energies of Th to Cm missed by up to 1 eV per atom.", "The formation energy is relative to bcc Cs, tetragonal Pa, α-U and orthorhombic S₈.", "Our list of phases has no other structure of this formula, so none was compared.", "Few compounds of Pa have been made, so a missing competing phase is likelier than usual.", "A partly filled 5f shell has several states in r²SCAN, and a calculation can end in one that is up to 0.1 eV per atom above the lowest, with another gap and another ranking of the magnetic orders.", "The moments on uranium are the spins alone, without the orbital moment, which opposes the spin and is usually as large or larger. The real moments on uranium, and their order, may be quite different, or they may vanish.", "Protactinium and uranium have no stable isotopes, so this crystal is radioactive.", "Its gap is called direct or indirect in the zone of the magnetic cell, which is twice as large as the crystal's primitive cell and folds its bands. r²SCAN puts the filled 5f levels of uranium too high and the empty ones too low, so the real gap may be much wider than r²SCAN's.", "With spin–orbit coupling a gap in r²SCAN+rVV10 is usually too narrow, so it needn't be nearer the real one than the gap without.", "r²SCAN+rVV10 can choose the wrong magnetic order, or give one to a crystal that really has none."], "values": {"formation_energy_eV_per_atom": -1.758, "energy_above_hull_meV_per_atom": 0, "cohesive_energy_eV_per_atom": 5.05, "band_gap_eV": 1.0, "gap_is_direct": true, "least_direct_gap_eV": 1.0, "density_g_per_cm3": 5.34, "volume_Å3_per_atom": 28.84, "magnetic_order": "antiferromagnetic", "kind_of_order_is_decided_in_this_method": true, "net_moment_μB_per_formula_unit": 0.0, "formation_energy_with_spin_orbit_eV_per_atom": -1.77, "band_gap_with_spin_orbit_eV": 0.83, "dimensions_of_bonding": 3, "is_polar": false, "nearest_neighbours_Å": {"U–S": 2.61, "Pa–S": 2.63, "Cs–S": 3.71}, "neighbours": {"Cs": "12 S at 3.71 Å [CsS₁₂ cuboctahedron]", "Pa": "6 S at 2.63 Å [PaS₆ octahedron]", "U": "6 S at 2.61 Å [US₆ octahedron]", "S": "1 U at 2.61 Å, 1 Pa at 2.63 Å and 4 Cs at 3.71 Å"}, "lowest_mixture_of_other_formulas": [{"formula": "CsPaS3", "space_group": "Pm-3m", "share_of_atoms": 0.5, "formation_energy_eV_per_atom": -1.846, "structure_is_from": "Alexandria"}, {"formula": "Cs4U3S10", "space_group": "I4/mmm", "share_of_atoms": 0.34, "formation_energy_eV_per_atom": -1.594, "structure_is_from": "Alexandria"}, {"formula": "CsU2S5", "space_group": "Immm", "share_of_atoms": 0.16, "formation_energy_eV_per_atom": -1.702, "structure_is_from": "Alexandria"}], "energy_above_that_mixture_meV_per_atom": -20}, "structure": {"cell": {"a": 10.488}, "sites": [["Cs", "8c", 0.25, 0.25, 0.25], ["Pa", "4a", 0, 0, 0], ["U", "4b", 0.5, 0.5, 0.5], ["S", "24e", 0.2509, 0, 0]], "relaxed_in": "r²SCAN+rVV10", "before_relaxation": {"source": "a calculated one from the Alexandria database", "space_group": "Fm-3m", "cell": {"a": 10.57}, "sites": [["Cs", "8c", 0.25, 0.25, 0.25], ["Pa", "4a", 0, 0, 0], ["U", "4b", 0.5, 0.5, 0.5], ["S", "24e", 0.2508, 0, 0]]}}, "notes_on_the_results": {"notes": ["Through its 6 S, Pa shares corners with 6 U. Through its 6 S, U shares corners with 6 Pa. That count leaves out Cs.", "Spin–orbit coupling changes the gap by at most a third, and on average narrows the direct gaps by under a third of the least one, so the bands are taken not to be inverted by it."]}, "run_times": {"relaxation_and_ground_state": ["The learned potential PET-OMat, first guess at the structure, which DFT may not use (10 atoms): 8 s on 4 vCPUs (AMD EPYC).", "r²SCAN+rVV10 single point, 4 runs (10 atoms, spin-polarised): from 21 s (4×4×4 k-mesh, light settings) to 56 s (128 k-points) on 4 vCPUs, summing to 2.3 min.", "r²SCAN+rVV10 single point (20 atoms, 64 k-points, spin-polarised): 32 s on 16 vCPUs (AMD EPYC).", "r²SCAN+rVV10 relaxation (10 atoms, 4×4×4 k-mesh, spin-polarised, 4 steps): 35 s on 16 vCPUs (AMD EPYC).", "r²SCAN+rVV10 single point, 2 runs (light settings): 8 s (10 atoms, 4×4×4 k-mesh) and 24 s (20 atoms, 32 k-points, spin-polarised) on 4 vCPUs (AMD EPYC).", "r²SCAN+rVV10 single point (20 atoms, 32 k-points, spin-polarised, light settings): 11 s on 16 vCPUs (Intel Xeon).", "r²SCAN+rVV10 single point with band energies, 5 runs (20 atoms, spin-polarised): from 21 s (64 k-points, bands at 5 k-points) to 59 s (64 k-points, bands at 46 k-points) on 16 vCPUs (AMD EPYC), summing to 3.1 min.", "r²SCAN+rVV10+SOC single point with band energies, 2 runs (20 atoms, 25 k-points): 42 s (bands at 8 k-points) and 42 s (with a search for the band edges over many further k-points) on 16 vCPUs (AMD EPYC).", "Together these used 1.8 vCPU-hours."]}}